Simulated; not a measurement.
{"film": "amorphous In–Zn oxide (In:Zn = 2:1)", "defect": "one added O", "series": "Added O atoms in amorphous In–Zn oxide (In:Zn = 2:1), from site to site", "method": "Plane-wave PAW DFT in our DFT code, at the one k-point (¼, ¼, ¼) and at the film's own fixed lattice. r²SCAN found the structures, with the middle of a smooth cutoff at 330 eV in the searches and then at 540 eV. HSE06, DD-PBE0 and HISS are single points at those structures, at 510 eV. DD-PBE0 has 1/ε∞ = 0.246 of exact exchange, by the film's calculated ε∞, and HISS is a double range-separated hybrid. An even number of electrons was relaxed without spin, and then tested for a lower magnetic state in r²SCAN, but in the hybrids only at a peroxide's saddles with a narrow gap. \"HSE06, relaxed\" is no single point, but has each structure converged again in HSE06. At each charge DFT relaxed starting structures about the site. Where a first round of those gave a form of the wanted sort, with an even number of electrons, a learned potential proposed more. The lowest form of that sort was taken, which needn't be the lowest in the cell. Where hops were searched, it then settled, step by step, into any lower minimum that it reaches with its charge kept, either over less than 0.2 eV or, if that minimum is no hop away, by a way no higher than its lowest hop. The film wasn't annealed about it. At −2 the added O is an oxide ion like the rest, and is taken to be the one that is left over when all O are matched to the perfect film's sites by the least movement. At 0 two O are bonded, as a peroxide. The first starts lay within about 3.5 Å of the chosen O, and were followed wherever they relaxed to. The charge −1, which has one hole within 4.2 Å of the added O, was searched from their forms. A single hole counts as trapped if two atoms have at least 0.45 of its spin in r²SCAN, by Hirshfeld's moments. r²SCAN tends to spread a hole, and to distort the film too little about it. It may find none where a hybrid would, and the hybrids' single points may bind one too weakly. That, or a missed form, would make the correlation energy U too low. So a hole was also relaxed in HSE06 directly, with the metals pushed back from one O near the defect, and the spin set there. It began from r²SCAN's lowest minimum, or from the form with no hole, and r²SCAN's starts may include its result. In \"HSE06, relaxed\", levels and comparisons between sites take the lower of the two forms, unless that hole went over 4.2 Å away. Where it's over 0.1 eV the lower, those comparisons leave out the other methods' values that involve this charge, as a film's means always do. They leave out those values in every method where HSE06's hole didn't stay at the defect, and r²SCAN's lies over 0.2 eV above one that spread or went elsewhere. A formation energy has the Fermi level at the same method's conduction edge, counts O from ½O₂ at rest, and has Kumagai and Oba's correction for a charge's images. A level (q/q′) is the Fermi level at which those charges' lowest forms tie. Unless they say otherwise, levels are counted from the same method's conduction edge in the perfect cell, with its atoms at rest, so a positive one is in the band. The valence edge is that cell's highest filled level, and a level under it means that the holes would rather be in the band. Two charges' forms may lie at different places, and what is calculated from both then includes the energy of that move. The edges are from a 2×2×2 mesh through Γ. Electrons that spread over more than a quarter of the atoms are the band's, and give no value. Atoms' charges and spins, lengths and harmonic wavenumbers are r²SCAN's, the last with all but the defect's own atoms held. A free energy adds the ideal gases, those atoms' modes and an O₂'s spin states, less the chosen O's three modes for each O of the film that those atoms include or replace, and no other change in the film's vibrations or edges. To see whether the glass itself had relaxed, each of r²SCAN's forms was undone and relaxed, which can miss a gain. A form one hop away wasn't, and may include one. It's the end of a hop that was recorded, and others may end lower. In, Ga and Zn count as bonded to O, F or N within 2.65, 2.35 and 2.5 Å, and to Cl within 0.35 more. Two anions are bonded within 2.1 Å, or 2.3 with Cl. A metal's count of O leaves out an added O₂. Its bond to O is broken or made if it passes that length by 0.15 Å on both sides. Coordinates are in Å from the middle of the defect's anions, or from the O that has most of a lone hole, as are a form's distances to the chosen site and to other forms. The film's change leaves out any atom that is added or taken out, with its bonds.", "film's_making": "The film is modelled by 8 cubic, periodic and stoichiometric cells of 168 atoms, with no surface and no hydrogen of their own. A learned potential cooled each from a melt, at 30 K/ps from 1,900 to 700 K, at no pressure. Most compositions were cooled more slowly, but those like this one then tend to crystallise. r²SCAN relaxed the cells to zero pressure, though a cube keeps a shear stress of about 1 GPa, and aged them: it put a vacancy (neutral, and +2) or a proton at each O, or a hydride beside each metal atom, relaxed, undid that and relaxed again, and kept any form that was over 0.04 eV lower with no O–O or metal–metal bond. A wider search can still find lower ones. A sputtered or ALD film isn't made so, and its structure may differ.", "known_errors": "At 30 sites of ten such defects in three compositions, r²SCAN's search was repeated with up to twice the starts and other random shakes. Of their 55 forms, 51 kept their energy within 0.05 eV. The other four differed by 0.3 to 0.5 eV (20 to 35% of r²SCAN's mean gap), two each way, so a search can miss a lower form. In cells four times as large, relaxed again in r²SCAN at the lower cutoff and with no new search, 55 formation energies moved by 0.13 eV, and 39 levels by 0.12 (root mean squares; both about 9% of that gap). Those of charged added O, of two holes and of two trapped electrons moved by up to 0.5. At the same structures, 16 r²SCAN levels differed in VASP by 0.04 eV, and 47 formation energies by 0.08 (root mean squares; 3 and 6% of that gap). From each method's conduction edge, 27 two-electron levels of added O, and of N, F or Cl in an O's place, lay on average 0.60 eV higher in r²SCAN than in the RPA with G₀W₀'s edge, and 0.42 higher in HSE06 (20 and 14% of G₀W₀'s gap). DD-PBE0's and HISS's differed from the RPA's by 2 and 4% of it (root mean squares).", "lab_check": "No energy or level of this defect in an amorphous film was compared with a measurement, so those and their trends with composition are unchecked. We found no sound measured energy of a peroxide of In, Ga or Zn. In crystals, the enthalpies of making Li₂O₂, SrO₂ and BaO₂ from their metals' oxides and O₂ were compared with measured ones, at 298 K and with r²SCAN's harmonic modes. HSE06's were too high by 0.29 eV for each added O (a root mean square; 49% of their size), which misses our bar of 0.2 eV, DD-PBE0's by 49%, HISS's by 41% and r²SCAN's by 27%. HSE06's changes between metals were off by 17% of the measured changes, within our bar of 50%. HSE06's gap of amorphous InGaZnO₄ is 21% under measured ones, and DD-PBE0's and HISS's are 8 to 9% over.", "cell": {"atoms": "In48 Zn24 O96", "side_Å": 13.02, "film's_density_g/cm³": 6.48}, "site": "cell 4, site 144, an O that was chosen at random, apart from its cell's others, though its defect then led to a lower form of the cell", "cell's_gap_eV": {"r²SCAN": 0.94, "HSE06": 1.97, "DD-PBE0": 2.62, "HISS": 2.85, "HSE06, relaxed": 2.03}, "calculated_static_permittivity_in_the_correction": 14.2, "charges": [{"charge": "0", "starting_structures": "51", "it_is": "a peroxide ion", "bonds": ["O–O at 1.488 Å"], "its_anions": [{"atom": "O", "its_metals_(and_how_many_O_each_has)": "In at 2.11 Å (5 O), In at 2.23 Å (7 O)", "Bader_charge_e": -0.69}, {"atom": "O", "its_metals_(and_how_many_O_each_has)": "Zn at 1.97 Å (4 O), In at 2.20 Å (5 O)", "Bader_charge_e": -0.72}], "from_the_chosen_site_Å": 2.54, "film's_change": {"furthest_move": "O by 0.70 Å", "move_over_0.5_Å": "2 O", "bonds_broken": "1 Zn–O"}, "atoms_within_3.5_Å_xyz": "O 0.11 -0.69 -0.25; O -0.11 0.69 0.25; In -0.61 -0.25 -2.18; Zn 1.53 1.79 0.30; In -2.01 0.67 1.37; In 1.87 -2.01 0.10; O 2.74 0.33 -0.01; O -2.25 -1.33 1.13; O -2.82 -0.03 -1.49; Zn -0.93 -2.09 2.32; O 1.33 -0.44 -2.97; O -0.73 1.70 -2.80; O -2.38 2.43 0.11", "its_own_atoms'_wavenumbers_cm⁻¹": [858, 524, 469, 317, 237, 164], "formation_energy_eV": {"r²SCAN": 0.59, "HSE06": 0.71, "DD-PBE0": 0.7, "HISS": 0.52, "HSE06, relaxed": 0.71}, "to_add_for_a_free_energy_eV": {"against": "0.2 bar of O₂"}}, {"charge": "−1", "starting_structures": "16, of which 7 trapped their charge on other atoms", "its_anions": [{"atom": "O", "its_metals_(and_how_many_O_each_has)": "Zn at 1.97 Å (4 O), Zn at 2.05 Å (4 O), In at 2.17 Å (6 O)", "Bader_charge_e": -0.97, "spin": 0.54}], "atoms_with_at_least_0.1_of_the_hole's_spin": [{"atom": "O", "its_metals_(and_how_many_O_each_has)": "Zn at 1.97 Å (4 O), Zn at 2.05 Å (4 O), In at 2.17 Å (6 O)", "Bader_charge_e": -0.97, "spin": 0.54, "is_the_defect's_own_atom": true}, {"atom": "O", "its_metals_(and_how_many_O_each_has)": "Zn at 2.03 Å (4 O), Zn at 2.07 Å (4 O), Zn at 2.13 Å (4 O), In at 2.16 Å (6 O)", "Bader_charge_e": -1.11, "spin": 0.34, "from_the_first_Å": 2.33, "is_the_defect's_own_atom": false}], "from_the_chosen_site_Å": 7.17, "film's_change": {"furthest_move": "O by 0.95 Å", "move_over_0.5_Å": "1 O and 1 Zn", "bonds_broken": "1 Zn–O", "bonds_made": "1 In–O"}, "atoms_within_3.5_Å_xyz": "O 0.00 0.00 0.00; Zn 1.19 0.63 -1.43; Zn -1.42 1.31 0.69; In 0.71 -1.67 1.18; O 0.39 1.73 1.51; O -2.76 -0.13 0.54; O -0.26 1.38 -2.55; Zn 2.43 1.20 1.18; O -1.15 -2.69 0.51; O -0.47 -0.99 2.87; O 2.61 -0.69 1.48; O 2.20 2.08 -0.58; O 2.32 -0.80 -2.11; In -2.52 -1.89 -0.85; Zn 0.82 3.29 0.22; O -1.07 -2.17 -2.47", "formation_energy_eV": {"r²SCAN": -0.08, "HSE06": 0.24, "DD-PBE0": -0.06, "HISS": -0.13, "HSE06, relaxed": 0.19}, "of_which_the_images'_correction_in_r²SCAN_eV": 0.06, "the_hole_as_it_relaxed_in_HSE06_directly,_with_that_method's_lengths_and_spins": {"its_anions": [{"atom": "O", "its_metals_(and_how_many_O_each_has)": "Zn at 1.98 Å (4 O), Zn at 2.16 Å (5 O), In at 2.17 Å (6 O)", "spin": 0.67}], "atoms_with_at_least_0.1_of_the_hole's_spin": [{"atom": "O", "its_metals_(and_how_many_O_each_has)": "Zn at 1.98 Å (4 O), Zn at 2.16 Å (5 O), In at 2.17 Å (6 O)", "spin": 0.67, "is_the_defect's_own_atom": true}, {"atom": "O", "its_metals_(and_how_many_O_each_has)": "Zn at 2.02 Å (5 O), Zn at 2.08 Å (4 O), Zn at 2.12 Å (4 O), In at 2.14 Å (6 O)", "spin": 0.28, "from_the_first_Å": 2.29, "is_the_defect's_own_atom": false}], "from_the_chosen_site_Å": 7.17, "from_the_other_charges'_forms_Å": {"0": 5.9, "−2": 0.4}, "film's_change": {"furthest_move": "O by 0.92 Å", "move_over_0.5_Å": "1 O and 1 Zn", "bonds_broken": "1 Zn–O", "bonds_made": "1 In–O"}, "formation_energy_eV": {"HSE06, relaxed": 0.19}}}, {"charge": "−2", "starting_structures": "40", "it_is": "an oxide ion", "its_anions": [{"atom": "O", "its_metals_(and_how_many_O_each_has)": "Zn at 1.95 Å (4 O), Zn at 2.07 Å (4 O), In at 2.18 Å (6 O), In at 2.19 Å (5 O)", "Bader_charge_e": -1.3}], "from_the_chosen_site_Å": 7.39, "film's_change": {"furthest_move": "O by 0.95 Å", "move_over_0.5_Å": "2 O, 1 In and 2 Zn", "bonds_broken": "2 In–O and 2 Zn–O", "bonds_made": "1 In–O"}, "atoms_within_3.5_Å_xyz": "O 0.00 0.00 0.00; Zn 1.31 0.82 -1.19; Zn -1.10 1.52 0.87; In 0.88 -1.43 1.39; In -1.69 -1.24 -0.63; O -2.59 0.15 0.79; O 0.56 2.04 1.81; O -0.93 -2.55 0.78; O -0.07 1.62 -2.38; O -0.77 -1.88 -2.43; O 2.49 -0.60 -1.88; O -0.31 -0.74 3.07; O 2.72 -0.43 1.70; Zn 2.53 1.46 1.45; O 2.34 2.28 -0.35", "its_own_atoms'_wavenumbers_cm⁻¹": [536, 410, 385], "formation_energy_eV": {"r²SCAN": -0.7, "HSE06": -0.77, "DD-PBE0": -1.36, "HISS": -1.72, "HSE06, relaxed": -0.85}, "of_which_the_images'_correction_in_r²SCAN_eV": 0.29, "to_add_for_a_free_energy_eV": {"against": "0.2 bar of O₂", "100 °C": 0.39}}], "between_the_charges'_forms_in_r²SCAN_Å": {"0 and −1": 5.9, "0 and −2": 6.1, "−1 and −2": 0.4}, "levels_from_the_conduction_edge_eV": {"(0/−2)": {"r²SCAN": -0.64, "HSE06": -0.74, "DD-PBE0": -1.03, "HISS": -1.12, "HSE06, relaxed": -0.78}, "(0/−1)": {"r²SCAN": -0.66, "HSE06": -0.46, "DD-PBE0": -0.75, "HISS": -0.65, "HSE06, relaxed": -0.52}, "(−1/−2)": {"r²SCAN": -0.62, "HSE06": -1.02, "DD-PBE0": -1.3, "HISS": -1.59, "HSE06, relaxed": -1.04}}, "those_levels_over_the_valence_edge_eV": {"(0/−2)": {"r²SCAN": 0.3, "HSE06": 1.23, "DD-PBE0": 1.59, "HISS": 1.73, "HSE06, relaxed": 1.25}, "(0/−1)": {"r²SCAN": 0.28, "HSE06": 1.5, "DD-PBE0": 1.86, "HISS": 2.2, "HSE06, relaxed": 1.52}, "(−1/−2)": {"r²SCAN": 0.32, "HSE06": 0.95, "DD-PBE0": 1.31, "HISS": 1.26, "HSE06, relaxed": 0.99}}, "correlation_energy_U,_the_second_electron's_level_less_the_first's_eV": {"r²SCAN": 0.04, "HSE06": -0.55, "DD-PBE0": -0.55, "HISS": -0.94, "HSE06, relaxed": -0.52}, "stablest_of_these_charges_at_the_conduction_edge,_before_any_hop": {"r²SCAN": "−2", "HSE06": "−2", "DD-PBE0": "−2", "HISS": "−2", "HSE06, relaxed": "−2"}, "those_methods_agree_on_it": true, "notes": ["Adding this defect and undoing it lowered the cell by 0.29 eV in r²SCAN, so the search began again from the lower cell, in which the chosen O may have moved, and all values are counted from that.", "At charge −2, a lower form was kept from the search before that. Its film's change may include the difference between the two cells.", "At charge −1, the film doesn't go back once the defect is undone, but in r²SCAN stays 0.14 eV over where it began.", "At charge −2, the film doesn't go back once the defect is undone, but in r²SCAN stays 0.14 eV over where it began."], "note_on_the_runs": "A run of rough relaxations has up to four, with the time of all and the steps of the longest.", "run_times": ["rough r²SCAN relaxations of a search, in our DFT code, 107 runs (168 to 169 atoms): 55 to 2,182 s each on 4 vCPUs (AMD EPYC, Intel Xeon).", "relaxations with a learned potential, and not DFT, 6 runs (169 atoms): 5 to 8 s each on one shared H100.", "r²SCAN relaxation and single point, in our DFT code, 9 runs (168 to 169 atoms): 150 to 727 s each on 8 vCPUs (AMD EPYC, Intel Xeon).", "single points in HSE06, DD-PBE0, HISS, with the search for lower states, in our DFT code, 5 runs (168 to 169 atoms): 40 to 144 s each on one H100.", "HSE06 relaxation and single point, in our DFT code, 7 runs (168 to 169 atoms): 22 to 65 s each on one H100.", "r²SCAN force constants by finite differences, in our DFT code, 3 runs (168 to 169 atoms): 377 to 548 s each on 8 vCPUs (AMD EPYC, Intel Xeon).", "the molecule O₂ in each method, in our DFT code (2 atoms): 246 s on 8 vCPUs (AMD EPYC).", "single points in r²SCAN, HSE06, DD-PBE0, HISS, with the search for lower states, in our DFT code (168 atoms): 131 s on one H100.", "single points in HSE06, with the search for lower states, in our DFT code (168 atoms): 46 s on one H100."]}